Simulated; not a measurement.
{"formula": "Cs3Sm2AcTe6", "space_group": "C2/m", "property": "relaxed structure and formation energy", "method": {"name": "r²SCAN+rVV10", "program": "our DFT code", "known_error": "On compounds with a large volume per atom in our tests, it missed measured formation enthalpies by 0.06 eV per atom and volumes by 1.7% on average."}, "notes": ["A learned potential took the relaxation's first steps, and DFT finished it. No distortion of lower symmetry was looked for, except any that an order of spins or orbitals brings, so the crystal may be unstable against one.", "The values with spin–orbit coupling rest on a further run, with no atom moved. All the others leave it out. In our tests on six compounds, our DFT code and VASP differed by 0.01 eV per atom on average in the coupling's effect on the formation energy.", "The hull is built from a list of measured and predicted phases of these elements, in the same method. Most of those were relaxed by a learned potential and then loosely by DFT, which in a few left the potential's cell as it was.", "A label such as Cs1 counts that element's sites, in the structure's order.", "The formation energy is relative to bcc Cs, rhombohedral Sm, fcc Ac and trigonal Te.", "Our list of phases has no other structure of this formula, so none was compared.", "Sm is calculated as trivalent, with its 4f electrons held in the core, so their moment and levels are left out. Its PAW file is pslibrary's, regenerated with an added f projector that was set by agreement with VASP.", "Holding 4f in the core leaves false steps in formation energy from one lanthanide to the next. The energy above the hull mostly cancels these steps. A frozen 4f shell overstates the lanthanides' contraction. In our r²SCAN tests against measured cells, insulators' volumes were typically 2% too large with Pr or Nd and 1 to 2% too small with Dy to Tm, against 0.5% too large with Y, La or Lu. Sm's empty 4f level may really lie below the conduction band, and narrow the gap.", "Actinium has no stable isotope, so this crystal is radioactive.", "The gap in r²SCAN+rVV10 is typically 20 to 30% too narrow, by our tests.", "With spin–orbit coupling a gap in r²SCAN+rVV10 is usually too narrow, so it needn't be nearer the real one than the gap without.", "Its values with spin–orbit coupling are our DFT code's without it, plus the changes that VASP finds in r²SCAN, since our DFT code can't add it with our PAW files that hold 4f electrons in the core."], "values": {"formation_energy_eV_per_atom": -1.708, "energy_above_hull_meV_per_atom": 6, "band_gap_eV": 1.73, "gap_is_direct": false, "least_direct_gap_eV": 2.14, "density_g_per_cm3": 5.58, "volume_Å3_per_atom": 41.94, "magnetic_order_without_4f_moments": "none", "formation_energy_with_spin_orbit_eV_per_atom": -1.691, "band_gap_with_spin_orbit_eV": 1.44, "least_direct_gap_with_spin_orbit_eV": 2.0, "dimensions_of_bonding": 3, "is_polar": false, "nearest_neighbours_Å": {"Sm–Te": 3.17, "Ac–Te": 3.31, "Cs–Te": 3.73}, "neighbours": {"Cs1": "6 Te (2 at 3.73 and 4 at 3.84 Å) [CsTe₆ octahedron, angles 74 to 106°]", "Cs2": "6 Te (2 at 3.75, 2 at 3.82 and 2 at 3.85 Å) [CsTe₆ octahedron, angles 74 to 107°]", "Sm": "6 Te at 3.17 Å [SmTe₆ octahedron, angles 85 to 92°]", "Ac": "6 Te (2 at 3.31 and 4 at 3.32 Å) [AcTe₆ octahedron, angles 85 to 95°]", "Te1": "2 Sm at 3.17 Å, 1 Ac at 3.31 Å and 3 Cs (1 at 3.73 and 2 at 3.82 Å)", "Te2": "2 Sm at 3.17 Å, 1 Ac at 3.32 Å and 3 Cs (1 at 3.75, 1 at 3.84 and 1 at 3.85 Å)"}, "lowest_mixture_of_other_formulas": [{"formula": "CsSmTe2", "space_group": "R-3m", "share_of_atoms": 0.667, "formation_energy_eV_per_atom": -1.682, "structure_is_by_analogy": true}, {"formula": "CsAcTe2", "space_group": "R-3m", "share_of_atoms": 0.333, "formation_energy_eV_per_atom": -1.78, "structure_is_by_analogy": true}], "energy_above_that_mixture_meV_per_atom": 6}, "structure": {"cell": {"a": 8.092, "b": 14.015, "c": 9.277, "beta": 106.93}, "sites": [["Cs", "2a", 0, 0, 0], ["Cs", "4g", 0, 0.3378, 0], ["Sm", "4h", 0, 0.1672, 0.5], ["Ac", "2d", 0, 0.5, 0.5], ["Te", "4i", 0.2176, 0, 0.6964], ["Te", "8j", 0.2402, 0.3261, 0.6986]], "relaxed_in": "r²SCAN+rVV10", "before_relaxation": {"source": "a calculated one from the Alexandria database", "space_group": "C2/m", "cell": {"a": 8.185, "b": 14.176, "c": 9.364, "beta": 106.96}, "sites": [["Cs", "2a", 0, 0, 0], ["Cs", "4g", 0, 0.3362, 0], ["Sm", "4h", 0, 0.167, 0.5], ["Ac", "2d", 0, 0.5, 0.5], ["Te", "4i", 0.218, 0, 0.695], ["Te", "8j", 0.2389, 0.3266, 0.696]]}}, "notes_on_the_results": {"notes": ["Through its 6 Te, Sm shares edges with 3 Sm and 3 Ac. Through its 6 Te, Ac shares edges with 6 Sm. That count leaves out Cs.", "No moments survive from a start with parallel spins.", "The band gap is indirect, from Γ to the zone-boundary point k = (0, 1, 0). The least direct gap lies at a point near k = (0.5, 0.34, −0.46). Here k is in the reciprocal axes of the conventional cell.", "In VASP's r²SCAN, the gap with spin–orbit coupling is 1.48 eV, against 1.77 eV without it. Its band edges weren't searched for again with spin–orbit coupling, so its gap with that may be too wide."]}, "run_times": {"relaxation_and_ground_state": ["The learned potential PET-OMat, first guess at the structure, which DFT may not use (12 atoms): 10 s on 4 vCPUs (AMD EPYC).", "Our DFT code, r²SCAN+rVV10 single point (12 atoms, 3×3×3 k-mesh, spin-polarised): 2.5 min on 4 vCPUs (Intel Xeon).", "Our DFT code, r²SCAN+rVV10 relaxation, 2 runs (12 atoms): 43 s (96 k-points, 2 steps) and 77 s (3×3×3 k-mesh, 6 steps) on 16 vCPUs (Intel Xeon).", "Our DFT code, r²SCAN+rVV10 single point with band energies, 3 runs (12 atoms, 3×3×3 k-mesh): from 21 s (bands at 51 k-points) to 46 s (bands at 72 k-points) on 16 vCPUs (Intel Xeon), summing to 1.8 min."]}}